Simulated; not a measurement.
{"formula": "K3TlBi2S6", "space_group": "C2/m", "property": "relaxed structure and formation energy", "method": {"name": "r²SCAN+rVV10", "program": "dft"}, "notes": ["A learned potential took the relaxation's first steps, and DFT finished it. No distortion of lower symmetry was looked for, except any that an order of spins or orbitals brings, so the crystal may be unstable against one.", "The values with spin–orbit coupling rest on a further run, with no atom moved. All the others leave it out. In our tests on four compounds of Pb, formation energies lay 0.12 eV per atom below measured enthalpies on average without the coupling, and 0.03 below with it.", "The hull is built from a list of measured and predicted phases of these elements, in the same method. Most of those were relaxed by a learned potential and then loosely by DFT, which in a few left the potential's cell as it was.", "Without spin–orbit coupling, which lowers free atoms of Tl, Pb, Bi and Po, the cohesive energy is too high.", "A label such as K1 counts that element's sites, in the structure's order.", "The formation energy is relative to bcc K, hcp Tl, rhombohedral Bi and orthorhombic S₈.", "Our list of phases has no other structure of this formula, so none was compared."], "caution": "Some of these results are doubtful; see the notes after them.", "structure": {"cell": {"a": 7.053, "b": 12.215, "c": 7.692, "beta": 107.82}, "sites": [["K", "2a", 0, 0, 0], ["K", "4g", 0, 0.3311, 0], ["Tl", "2d", 0, 0.5, 0.5], ["Bi", "4h", 0, 0.1663, 0.5], ["S", "4i", 0.2458, 0, 0.7111], ["S", "8j", 0.2325, 0.3376, 0.7103]], "relaxed_in": "r²SCAN+rVV10", "before_relaxation": {"source": "a calculated one from the Alexandria database", "space_group": "C2/m", "cell": {"a": 7.149, "b": 12.383, "c": 7.797, "beta": 107.81}, "sites": [["K", "2a", 0, 0, 0], ["K", "4g", 0, 0.3319, 0], ["Tl", "2d", 0, 0.5, 0.5], ["Bi", "4h", 0, 0.1665, 0.5], ["S", "4i", 0.2433, 0, 0.7083], ["S", "8j", 0.2325, 0.3368, 0.7081]]}}, "values": {"formation_energy_eV_per_atom": -0.876, "energy_above_hull_meV_per_atom": 23, "cohesive_energy_eV_per_atom": 3.27, "band_gap_eV": 1.39, "gap_is_direct": false, "least_direct_gap_eV": 1.59, "density_g_per_cm3": 4.91, "volume_Å3_per_atom": 26.29, "magnetic_order": "none", "formation_energy_with_spin_orbit_eV_per_atom": -0.81, "band_gap_with_spin_orbit_eV": 1.35, "least_direct_gap_with_spin_orbit_eV": 1.57, "dimensions_of_bonding": 3, "is_polar": false, "nearest_neighbours_Å": {"Tl–S": 2.76, "Bi–S": 2.84, "K–S": 3.14}, "neighbours": {"K1": "6 S (4 at 3.14 and 2 at 3.21 Å) [KS₆ octahedron, angles 78 to 102°]", "K2": "6 S (2 at 3.15, 2 at 3.16 and 2 at 3.19 Å) [KS₆ octahedron, angles 78 to 101°]", "Tl": "6 S at 2.76 Å [TlS₆ octahedron]", "Bi": "6 S at 2.84 Å [BiS₆ octahedron, angles 85 to 93°]", "S1": "1 Tl at 2.76 Å, 2 Bi at 2.84 Å and 3 K (2 at 3.16 and 1 at 3.21 Å)", "S2": "1 Tl at 2.76 Å, 2 Bi at 2.84 Å and 3 K (1 at 3.14, 1 at 3.15 and 1 at 3.19 Å)"}, "lowest_mixture_of_other_formulas": [{"formula": "KBiS2", "space_group": "R-3m", "share_of_atoms": 0.667, "formation_energy_eV_per_atom": -0.952, "structure_is_from": "the Materials Project"}, {"formula": "KTlS2", "space_group": "I4/mcm", "share_of_atoms": 0.333, "formation_energy_eV_per_atom": -0.794, "structure_is_by_analogy": true}], "energy_above_that_mixture_meV_per_atom": 23}, "notes_on_the_results": {"notes": ["Through its 6 S, Tl shares edges with 6 Bi. Through its 6 S, Bi shares edges with 3 Tl and 3 Bi. That count leaves out K.", "No moments survive from a start with parallel spins.", "The band gap is indirect, from a point near k = (0.39, 0.39, −0.19) to a point near k = (0.63, 0, −0.57). The least direct gap lies at Γ. Here k is in the reciprocal axes of the conventional cell.", "Spin–orbit coupling narrows the gap in r²SCAN+rVV10 little, if at all. In our tests on such compounds of Pb, Bi or Po, that gap was typically 20 to 30% narrower than HSE06's, which may itself be too wide."], "on_the_method": {"known_error": "On compounds with a large volume per atom in our tests, it missed measured formation enthalpies by 0.06 eV per atom and volumes by 1.7% on average. Its competing phases and elements may have used any of our builds. Put on one zero, their energies agreed within 0.13 meV per atom in nine of ten, but about one magnetic run in fifty ended in another state."}}, "run_times": {"relaxation_and_ground_state": ["The learned potential PET-MAD, first guess at the structure, which DFT may not use (12 atoms): 11 s on 4 vCPUs (AMD EPYC).", "r²SCAN+rVV10 single point, 2 runs (12 atoms): 11 s (3×3×3 k-mesh) and 12 s (30 k-points, spin-polarised) on 4 vCPUs (Intel Xeon).", "r²SCAN+rVV10 single point (12 atoms, 135 k-points): 11 s on 16 vCPUs (Intel Xeon).", "r²SCAN+rVV10 relaxation (12 atoms, 30 k-points, 5 steps): 12 s on 16 vCPUs (Intel Xeon).", "r²SCAN+rVV10 single point with band energies, 2 runs (12 atoms, 30 k-points): 10 s (bands at 56 k-points) and 11 s (bands at 78 k-points) on 16 vCPUs (Intel Xeon).", "r²SCAN+rVV10 single point with band energies (12 atoms, 30 k-points, bands at 17 k-points): 10 s on 4 vCPUs (AMD EPYC).", "r²SCAN+rVV10+SOC single point with band energies (12 atoms, 3×3×3 k-mesh, bands at 11 k-points): 9 s on 16 vCPUs (Intel Xeon).", "Together these used 17 vCPU-minutes."]}}